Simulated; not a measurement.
{"series": "Responses to fields and strains: HfO2 with n Sr on cation sites and n anion vacancies, in a cell of 32 formula units, as a (001) film at -2% strain", "what_changes": "the number n", "about": "These values are gathered from the members' own records, and the series may have further members that aren't given here. A pair of members is compared in the methods that have both. The methods disagree on it if two put it in opposite orders, each by more than any stated margin, and it's otherwise too close to tell if one is within that margin. Signs are counted likewise. A percentage is null where the mean size is within the margin. Agreement between methods doesn't show that they're right.", "quantities": [{"quantity": "the polar phase's static permittivity normal to the film", "methods_and_checks": ["DFT, for one domain at 0 K, from structures that the learned potential PET-MAD proposed. Each functional has its own relaxations. Against measurements, the static permittivity of stress-free cells in r²SCAN+rVV10 had errors of −31 to +145% (8 values) in HfO2 and its alloys and −11 to +27% (6 values) in ZrO2 and its alloys."], "members": [{"member": "n = 0 (Hf32O64)", "r²SCAN+rVV10": 20.4, "r²SCAN": 20.9, "PBEsol": 21.3, "LDA": 20.2}, {"member": "n = 1 (Hf31SrO63)", "r²SCAN+rVV10": 21.2, "r²SCAN": 21.6, "PBEsol": 22.1, "LDA": 21.1}, {"member": "n = 2 (Hf30Sr2O62)", "r²SCAN+rVV10": 22.0, "r²SCAN": 22.3, "PBEsol": 22.8, "LDA": 21.9}], "agreement": {"margin": 0.2, "all methods": {"on_each_member's_sign": {"agree": 3, "disagree": 0}, "on_each_pair's_order": {"agree": 3, "disagree": 0}}, "r²SCAN against r²SCAN+rVV10": {"on_each_member's_sign": {"agree": 3, "disagree": 0}, "on_each_pair's_order": {"agree": 3, "disagree": 0}, "mean_difference": 0.4, "mean_absolute_difference_as_percent_of_the_mean_size": 1.9, "mean_absolute_difference_in_changes_between_members_as_percent_of_their_mean_size": 12.5}, "PBEsol against r²SCAN+rVV10": {"on_each_member's_sign": {"agree": 3, "disagree": 0}, "on_each_pair's_order": {"agree": 3, "disagree": 0}, "mean_difference": 0.867, "mean_absolute_difference_as_percent_of_the_mean_size": 4.1, "mean_absolute_difference_in_changes_between_members_as_percent_of_their_mean_size": 6.3}, "LDA against r²SCAN+rVV10": {"on_each_member's_sign": {"agree": 3, "disagree": 0}, "on_each_pair's_order": {"agree": 3, "disagree": 0}, "mean_difference": -0.133, "mean_absolute_difference_as_percent_of_the_mean_size": 0.6, "mean_absolute_difference_in_changes_between_members_as_percent_of_their_mean_size": 6.3}}}, {"quantity": "the polar phase's e33, in C/m²", "methods_and_checks": ["DFT, for one domain at 0 K, from structures that the learned potential PET-MAD proposed. Each functional has its own relaxations. Signs are for an axis along the polarisation, as counted from the fluorite structure. This quantity wasn't checked against measurements in HfO2 or ZrO2."], "members": [{"member": "n = 0 (Hf32O64)", "r²SCAN+rVV10": -0.82, "r²SCAN": -0.65, "PBEsol": -0.75, "LDA": -0.92}, {"member": "n = 1 (Hf31SrO63)", "r²SCAN+rVV10": -0.89, "r²SCAN": -0.69, "PBEsol": -0.8, "LDA": -1.01}, {"member": "n = 2 (Hf30Sr2O62)", "r²SCAN": -0.76, "PBEsol": -0.87, "LDA": -1.12}]}, {"quantity": "the polar phase's d33 with its plane clamped, in pm/V", "methods_and_checks": ["DFT, for one domain at 0 K, from structures that the learned potential PET-MAD proposed. Each functional has its own relaxations. Signs are for an axis along the polarisation, as counted from the fluorite structure. This quantity wasn't checked against measurements in HfO2 or ZrO2."], "members": [{"member": "n = 0 (Hf32O64)", "r²SCAN+rVV10": -1.87, "r²SCAN": -1.47, "PBEsol": -1.77, "LDA": -2.09}, {"member": "n = 1 (Hf31SrO63)", "r²SCAN+rVV10": -2.14, "r²SCAN": -1.67, "PBEsol": -2.01, "LDA": -2.44}, {"member": "n = 2 (Hf30Sr2O62)", "r²SCAN": -1.96, "PBEsol": -2.35, "LDA": -2.89}]}, {"quantity": "the monoclinic phase's static permittivity normal to the film, with its long axis (when stress-free) along the film's normal and its twofold axis in the film's plane", "methods_and_checks": ["DFT, for one domain at 0 K, from structures that the learned potential PET-MAD proposed. Each functional has its own relaxations. Against measurements, the static permittivity of stress-free cells in r²SCAN+rVV10 had errors of −31 to +145% (8 values) in HfO2 and its alloys and −11 to +27% (6 values) in ZrO2 and its alloys."], "members": [{"member": "n = 0 (Hf32O64)", "r²SCAN+rVV10": 14.3, "r²SCAN": 14.5, "PBEsol": 14.9, "LDA": 14.2}, {"member": "n = 1 (Hf31SrO63)", "r²SCAN+rVV10": 14.6, "r²SCAN": 14.9, "PBEsol": 15.2, "LDA": 14.5}, {"member": "n = 2 (Hf30Sr2O62)", "r²SCAN+rVV10": 15.3, "r²SCAN": 15.5, "PBEsol": 15.8, "LDA": 15.1}], "agreement": {"margin": 0.2, "all methods": {"on_each_member's_sign": {"agree": 3, "disagree": 0}, "on_each_pair's_order": {"agree": 3, "disagree": 0}}, "r²SCAN against r²SCAN+rVV10": {"on_each_member's_sign": {"agree": 3, "disagree": 0}, "on_each_pair's_order": {"agree": 3, "disagree": 0}, "mean_difference": 0.233, "mean_absolute_difference_as_percent_of_the_mean_size": 1.6, "mean_absolute_difference_in_changes_between_members_as_percent_of_their_mean_size": 10.0}, "PBEsol against r²SCAN+rVV10": {"on_each_member's_sign": {"agree": 3, "disagree": 0}, "on_each_pair's_order": {"agree": 3, "disagree": 0}, "mean_difference": 0.567, "mean_absolute_difference_as_percent_of_the_mean_size": 3.8, "mean_absolute_difference_in_changes_between_members_as_percent_of_their_mean_size": 10.0}, "LDA against r²SCAN+rVV10": {"on_each_member's_sign": {"agree": 3, "disagree": 0}, "on_each_pair's_order": {"agree": 3, "disagree": 0}, "mean_difference": -0.133, "mean_absolute_difference_as_percent_of_the_mean_size": 0.9, "mean_absolute_difference_in_changes_between_members_as_percent_of_their_mean_size": 10.0}}}]}